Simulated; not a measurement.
{"formula": "MgIn", "space_group": "P4/mmm", "property": "relaxed structure and formation energy", "method": {"name": "r²SCAN", "program": "dft", "known_error": "On alloys and other crystals with few anions or none in our tests, it missed measured formation enthalpies by 0.05 eV per atom and volumes by 1.5% on average."}, "notes": ["A learned potential took the relaxation's first steps, and DFT finished it. No distortion of lower symmetry was looked for, except any that an order of spins or orbitals brings, so the crystal may be unstable against one.", "The hull is built from a list of measured and predicted phases of these elements, in the same method. Most of those were relaxed by a learned potential and then loosely by DFT, which in a few left the potential's cell as it was.", "The states at the Fermi level are averaged over about 0.1 eV.", "The formation energy is relative to hcp Mg and tetragonal In.", "The relaxed crystal is itself among the listed phases, one from the Materials Project."], "values": {"formation_energy_eV_per_atom": -0.137, "energy_above_hull_meV_per_atom": 0, "cohesive_energy_eV_per_atom": 2.19, "band_gap_eV": 0.0, "states_at_fermi_level_per_eV_per_atom": 0.35, "unenhanced_sommerfeld_coefficient_mJ_per_K2_per_mol_of_atoms": 0.84, "density_g_per_cm3": 5.09, "volume_Å3_per_atom": 22.68, "magnetic_order": "none", "dimensions_of_bonding": 3, "is_polar": false, "nearest_neighbours_Å": {"Mg–In": 3.16}, "neighbours": {"Mg": "8 In at 3.16 Å and 4 Mg at 3.22 Å [cuboctahedron]", "In": "8 Mg at 3.16 Å and 4 In at 3.22 Å [cuboctahedron]"}, "lowest_mixture_of_other_formulas": [{"formula": "Mg11In13", "space_group": "Cmmm", "share_of_atoms": 0.8, "formation_energy_eV_per_atom": -0.126, "structure_is_by_analogy": true}, {"formula": "Mg2In", "space_group": "P-62m", "share_of_atoms": 0.2, "formation_energy_eV_per_atom": -0.13, "structure_is_from": "the Materials Project"}], "energy_above_that_mixture_meV_per_atom": -10}, "measured": ["Measured at an unlisted temperature: a = 3.239 Å and c = 4.392 Å (Ino et al., Transactions of the Japan Institute of Metals, 1965; COD 1538230). The relaxed volume is 1.6% smaller.", "Measured: volume 23.03 Å³/atom (diffraction)."], "structure": {"cell": {"a": 3.218, "c": 4.38}, "sites": [["Mg", "1a", 0, 0, 0], ["In", "1d", 0.5, 0.5, 0.5]], "relaxed_in": "r²SCAN", "before_relaxation": {"source": "a measured one from the Crystallography Open Database", "space_group": "P4/mmm", "cell": {"a": 3.239, "c": 4.392}, "sites": [["Mg", "1a", 0, 0, 0], ["In", "1d", 0.5, 0.5, 0.5]]}}, "notes_on_the_results": {"notes": ["Another structure of this formula, one from the Materials Project in space group R-3m, lies 21 meV per atom above the crystal.", "No moments survive from a start with parallel spins."]}, "run_times": {"relaxation_and_ground_state": ["The learned potential PET-MAD, first guess at the structure, which DFT may not use (2 atoms): 9 s on 4 vCPUs (AMD EPYC).", "r²SCAN single point, 3 runs (2 atoms): from 2 s (1,134 k-points, light settings) to 8 s (1,134 k-points, spin-polarised, light settings) on 4 vCPUs (Intel Xeon), summing to 13 s.", "r²SCAN relaxation, 2 runs (2 atoms): 14 s (1,936 k-points, 4 steps) and 15 s (4,500 k-points, 5 steps) on 4 vCPUs.", "r²SCAN single point with band energies (2 atoms, 972 k-points, bands at 409 k-points): 4 s on 4 vCPUs (Intel Xeon 6975P-C).", "Together these used 3.7 vCPU-minutes."]}}